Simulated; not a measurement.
{"formula": "RbSnClF2", "space_group": "Cm", "property": "effective masses", "method": {"name": "r²SCAN+rVV10 without spin–orbit coupling or phonons, as the bare bands' conductivity masses, averaged over each edge's carriers at 300 K", "program": "The DFT code and BoltzTraP2 26.3.1", "known_error": "In our tests against HSE06 with spin–orbit coupling, r²SCAN's mean masses were 8% off for the electrons of 12 semiconductors and 13% off for the holes of nine, which were mostly too light."}, "notes": ["A carrier's mass is the harmonic mean over directions.", "The distance to the next band is the least at one k-point, among the states within 0.1 eV of the edge.", "Spin–orbit coupling on its heavy atoms can change the masses markedly.", "Coordinates of k are in the reciprocal axes of the conventional cell.", "The remaining notes are on the crystal's structure and ground state.", "The gap of a halide in r²SCAN+rVV10 is typically 25 to 35% too narrow, by our tests."], "caution": "The crystal's structure or ground state is in some doubt; see the notes after the results.", "structure": {"cell": {"a": 6.671, "b": 6.633, "c": 5.882, "beta": 108.81}, "sites": [["Rb", "2a", 0, 0, 0], ["Sn", "2a", 0.4144, 0, 0.6223], ["Cl", "2a", 0.5151, 0, 0.0935], ["F", "4b", 0.1506, 0.2814, 0.7023]], "relaxed_in": "r²SCAN+rVV10", "starting_structure": "a calculated one, made by putting other elements into a structure from the Materials Project or the Crystallography Open Database and relaxing it with the learned potential PET-OMat"}, "values": {"electron_mass_mₑ": 0.74, "electron_masses_by_direction_mₑ": {"along c": 0.34, "along b": 1.7, "normal to the bc plane": 1.9}, "electron_density_of_states_mass_mₑ": 1.0, "effective_density_of_conduction_states_at_300_K_per_cm3": 2.5e+19, "conduction_bottom_at": "zone-boundary point k = (0, 0, 0.5)", "distance_to_the_next_conduction_band_eV": 1.86, "hole_mass_mₑ": 2.0, "hole_masses_by_direction_mₑ": {"normal to the bc plane": 1.6, "along b": 1.7, "along c": 3.5}, "hole_density_of_states_mass_mₑ": 2.3, "effective_density_of_valence_states_at_300_K_per_cm3": 8.7e+19, "valence_top_at": "zone-boundary point k = (1, 0, −0.5)", "distance_to_the_next_valence_band_eV": 1.69}, "ground_state": {"method": "r²SCAN+rVV10", "program": "dft", "energy_above_hull_meV_per_atom": 53, "magnetic_order": "none"}, "notes_on_the_results": {"notes": ["The remaining notes are on the crystal's structure and ground state.", "The crystal's relaxation moved far from the starting structure."]}, "run_times": {"this_property": ["r²SCAN+rVV10 single point with band energies (5 atoms, 75 k-points, bands at 138 k-points): 29 s on 4 vCPUs (Intel Xeon).", "r²SCAN+rVV10 single point with band energies, 4 runs (5 atoms, 75 k-points): from 7 s to 10 s (both of those: bands at 320 k-points) on 16 vCPUs (Intel Xeon), summing to 34 s.", "BoltzTraP2, band interpolation and Boltzmann transport (5 atoms, 2 bands, 647 irreducible k-points): 10 s on 4 vCPUs (AMD EPYC).", "Together these used 12 vCPU-minutes."]}}